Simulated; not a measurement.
{"formula": "Y4RuAl12", "space_group": "Im-3m", "property": "optical response and colour of a metal", "method": {"name": "r²SCAN", "program": "dft", "known_error": "In our tests on 21 metals, its reflectance near 633 nm missed the measured one by 4 percentage points in the median, but by 19 to 28 in copper, TiN and AuAl₂, and in an earlier test by 38 in VN."}, "notes": ["The spectrum is that of independent particles, without local fields or spin–orbit coupling. The free electrons' damping isn't calculated, but taken as 0.1 eV. The transitions between bands are smeared by 0.1 eV, and their lifetimes, which would smooth peaks and dips, are left out.", "A reflectance is a flat surface's at normal incidence, and the colour is that of its mirror reflection in daylight. They and ε are means over polarisations. The film is free-standing and has that mean ε, and the sunlight is AM1.5G. The sphere is far smaller than the wavelength, and a value for a range is a mean over photon energy.", "The lowest plasmon is taken as the first energy at which ε₁ rises through zero with an ε₂ under 2, or under 5 if that zero is sharp. The strongest peak of energy loss can lie far higher. Over 8 eV ε₁ often grazes zero, so the plasmon can be many eV wide, and another zero could have counted. Its energy hasn't been tested against measurement."], "structure": {"cell": {"a": 8.614}, "sites": [["Y", "8c", 0.25, 0.25, 0.25], ["Ru", "2a", 0, 0, 0], ["Al", "12d", 0.25, 0, 0.5], ["Al", "12e", 0.2839, 0, 0]], "relaxed_in": "r²SCAN", "starting_structure": "a calculated one from the Alexandria database"}, "values": {"unscreened_plasma_energy_of_free_electrons_eV": 3.63, "lowest_plasmon_eV": 15.16, "interband_onset_eV": null, "reflectance_percent": {"450 nm": 55, "550 nm": 56, "633 nm": 54, "650 nm": 55}, "permittivity_at_633_nm": {"ε1": 1.7, "ε2": 23}, "interband_ε2": {"0.5 eV": 70, "0.75 eV": 40, "1 eV": 36, "1.25 eV": 34, "1.5 eV": 24, "2 eV": 22, "3 eV": 18, "5 eV": 10}, "colour_CIELAB": {"L*": 79, "a*": -2, "b*": 0, "C*": 2}, "sunlight_absorbed_by_an_opaque_piece_percent": 41, "daylight_through_a_10_nm_film_percent": 19, "absorption_of_a_small_sphere_in_water_um2_per_um3": {"400 to 700 nm": 13, "700 to 1350 nm": 5.2}, "mean_interband_ε2_from_800_to_2500_nm": 38}, "ground_state": {"method": "r²SCAN", "program": "dft", "energy_above_hull_meV_per_atom": 46, "magnetic_order": "none"}, "notes_on_the_results": {"notes": ["The mean ε₁ first rises through zero at 0.93 eV, but with an ε₂ of 34 that is too damped to count as a plasmon. The lowest zero that is sharp, or has little loss, is the plasmon at 15.16 eV.", "The mean ε₂ of the transitions between bands is already over 1 at 0.3 eV, the lowest energy that is looked at, so no onset is given. A clear window, in which it stays under 1 just above the plasmon, is looked for only where the plasmon lies under 5 eV.", "The absorption of a small sphere of it in water has no strong, clear peak between 0.5 and 5 eV, but rises to 53 μm² per μm³ by 5 eV. The sphere's plasmon needs ε₁ near −3.5 and a small ε₂."]}, "run_times": {"this_property": ["r²SCAN single point with independent-particle optics (17 atoms, 6×6×6 k-mesh, 167 bands, k·p interpolation between the k-points): 55 s on 4 vCPUs (AMD EPYC)."]}}